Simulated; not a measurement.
{"formula": "Ba3PbFe2O9", "space_group": "P-3m1", "property": "relaxed structure and formation energy", "method": {"name": "r²SCAN+U (U = 2.5 eV on Fe)", "program": "our DFT code", "known_error": "On oxides and halides with a U in our tests, it missed measured formation enthalpies by 0.03 eV per atom and volumes by 1% on average. Its competing phases and elements may have used any of our builds. Put on one zero, their energies agreed within 0.13 meV per atom in nine of ten, but about one magnetic run in fifty ended in another state."}, "notes": ["A learned potential took the relaxation's first steps, and DFT finished it. No distortion of lower symmetry was looked for, except any that an order of spins or orbitals brings, so the crystal may be unstable against one.", "The values with spin–orbit coupling rest on a further run, with no atom moved and the spins started along c. All the others leave it out. In our tests on six compounds, our DFT code and VASP differed by 0.01 eV per atom on average in the coupling's effect on the formation energy.", "The hull is built from a list of measured and predicted phases of these elements, in the same method. Most of those were relaxed by a learned potential and then loosely by DFT, which in a few left the potential's cell as it was.", "The energies of the metals with a U, and of O₂, F₂ and Cl₂, each have a shift that is fitted to measured formation enthalpies.", "The states at the Fermi level are averaged over about 0.1 eV.", "A label such as Ba1 counts that element's sites, in the structure's order.", "The formation energy is relative to bcc Ba, fcc Pb, Fe's fitted energy and O₂'s fitted energy.", "Our list of phases has no other structure of this formula, so none was compared.", "r²SCAN+U can choose the wrong magnetic order, or give one to a crystal that really has none."], "caution": "Some of these results are doubtful; see the notes after them.", "structure": {"cell": {"a": 5.747, "c": 7.048}, "sites": [["Ba", "1a", 0, 0, 0], ["Ba", "2d", "1/3", "2/3", 0.3266], ["Pb", "1b", 0, 0, 0.5], ["Fe", "2d", "1/3", "2/3", 0.8408], ["O", "3e", 0.5, 0, 0], ["O", "6i", 0.1746, 0.8254, 0.6794]], "relaxed_in": "r²SCAN+U (U = 2.5 eV on Fe)", "before_relaxation": {"source": "a calculated one from the Alexandria database", "space_group": "P-3m1", "cell": {"a": 5.847, "c": 7.172}, "sites": [["Ba", "1a", 0, 0, 0], ["Ba", "2d", "1/3", "2/3", 0.3271], ["Pb", "1b", 0, 0, 0.5], ["Fe", "2d", "1/3", "2/3", 0.8411], ["O", "3e", 0.5, 0, 0], ["O", "6i", 0.1739, 0.8261, 0.6784]]}}, "values": {"formation_energy_eV_per_atom": -2.092, "energy_above_hull_meV_per_atom": 48, "band_gap_eV": 0.0, "states_at_fermi_level_per_eV_per_atom": 0.14, "unenhanced_sommerfeld_coefficient_mJ_per_K2_per_mol_of_atoms": 0.32, "density_g_per_cm3": 7.21, "volume_Å3_per_atom": 13.44, "magnetic_order": "ferromagnetic", "kind_of_order_is_decided_in_this_method": false, "net_moment_μB_per_formula_unit": 8.0, "formation_energy_with_spin_orbit_eV_per_atom": -2.076, "band_gap_with_spin_orbit_eV": 0.0, "states_at_fermi_level_with_spin_orbit_per_eV_per_atom": 0.14, "dimensions_of_bonding": 3, "is_polar": false, "nearest_neighbours_Å": {"Fe–O": 1.95, "Pb–O": 2.15, "Ba–O": 2.84}, "neighbours": {"Ba1": "12 O (6 at 2.85 and 6 at 2.87 Å) [BaO₁₂ cuboctahedron]", "Ba2": "12 O (3 at 2.84, 6 at 2.87 and 3 at 2.95 Å) [BaO₁₂ cuboctahedron]", "Pb": "6 O at 2.15 Å [PbO₆ octahedron]", "Fe": "6 O (3 at 1.95 and 3 at 2.00 Å) [FeO₆ octahedron]", "O1": "2 Fe at 2.00 Å (180° apart) and 4 Ba (2 at 2.84 and 2 at 2.87 Å)", "O2": "1 Fe at 1.95 Å, 1 Pb at 2.15 Å (Fe–O–Pb 180°) and 4 Ba (1 at 2.85, 2 at 2.87 and 1 at 2.95 Å)"}, "shortest_distances_of_other_pairs_Å": {"Ba–Fe": 3.42, "Ba–Pb": 3.52}, "lowest_mixture_of_other_formulas": [{"formula": "BaFeO3", "space_group": "R3m", "share_of_atoms": 0.667, "formation_energy_eV_per_atom": -2.208}, {"formula": "BaPbO3", "space_group": "Imma", "share_of_atoms": 0.333, "formation_energy_eV_per_atom": -2.004, "structure_is_from": "the Materials Project"}], "energy_above_that_mixture_meV_per_atom": 48}, "notes_on_the_results": {"notes": ["Through its 12 O, Ba1 shares faces with 6 Ba, 2 Pb and 6 Fe, and corners with 12 Ba. Through its 12 O, Ba2 shares faces with 6 Ba, 3 Pb and 5 Fe, and corners with 12 Ba. Through its 6 O, Pb shares faces with 8 Ba, and corners with 6 Fe. Through its 6 O, Fe shares faces with 8 Ba, and corners with 3 Pb and 3 Fe (Fe–O–Fe 180°).", "The magnetic order is undecided, since the lowest states are too close to rank with confidence.", "The Fe ions lie on a symmetry axis and, by a rough count from the net moment, may have their d level partly filled, and no run started from a Jahn–Teller distortion that alternates from ion to ion. So r²SCAN+U could have missed a gap that needs such a distortion, or an order of the orbitals or charges.", "Occupations of the d shells' natural orbitals, out of 1 for each spin, with U = 2.5 eV on Fe: Fe, majority 1.00 × 3, 0.89 × 2 and minority 0.28 × 2, 0.15 × 3.", "The electrons with a U may settle in several states, and this is the lowest that a search found in this cell.", "The crystal comes out as a metal with its U, which suits insulators: a U favours moments, and an order of charges or orbitals that would open a gap can be missed."]}, "run_times": {"relaxation_and_ground_state": ["The learned potential PET-OMat, first guess at the structure, which DFT may not use (15 atoms): 11 s on 4 vCPUs (AMD EPYC).", "Our DFT code, r²SCAN+U single point, 14 runs (15 atoms): from 8 s (100 k-points, light settings) to 21 s (36 k-points, spin-polarised, light settings) on 4 vCPUs (AMD EPYC), summing to 3.4 min.", "Our DFT code, r²SCAN+U single point, 10 runs (spin-polarised): from 8 s (30 atoms, 50 k-points, light settings) to 33 s (60 atoms, 48 k-points, light settings) on 16 vCPUs (AMD EPYC), summing to 2.9 min.", "Our DFT code, r²SCAN+U search for the lowest filling of the orbitals, 2 runs (15 atoms, 18 k-points, spin-polarised, light settings): 9 to 11 s each on 4 vCPUs (AMD EPYC).", "Our DFT code, r²SCAN+U relaxation, 3 runs (spin-polarised): from 19 s (15 atoms, 243 k-points, 7 steps) to 74 s (60 atoms, 54 k-points, 5 steps) on 16 vCPUs (AMD EPYC), summing to 2.0 min.", "Our DFT code, r²SCAN+U single point with band energies, 3 runs (15 atoms, 486 k-points, spin-polarised): from 19 s (bands at 21 k-points) to 30 s (bands at 131 k-points) on 16 vCPUs (AMD EPYC), summing to 68 s.", "Our DFT code, r²SCAN+U single point with density of states (15 atoms, 100 k-points, 800-point k-mesh for the density of states, spin-polarised): 22 s on 16 vCPUs (AMD EPYC).", "Our DFT code, r²SCAN+U+SOC single point with density of states (15 atoms, 100 k-points, 800-point k-mesh for the density of states): 38 s on 16 vCPUs (AMD EPYC).", "Together these used 2.1 vCPU-hours."]}}